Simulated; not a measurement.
{"formula": "MnInO3", "space_group": "P-1", "property": "magnetic ground state among collinear orders", "method": {"name": "r²SCAN+U (U = 1.7 eV on Mn)", "program": "dft", "known_error": "On oxides and halides with a U in our tests, it told rightly whether a magnet has a net moment or is an antiferromagnet in 158 of 184, missed measured ordered moments by 0.3 μB on average, and gave an order to 10 of 11 that really have none. Its competing phases and elements may have used any of our builds. Put on one zero, their energies agreed within 0.13 meV per atom in nine of ten, but about one magnetic run in fifty ended in another state."}, "notes": ["The moments are spins alone, and a site's is that within a sphere whose radius is about 0.4 of its atom's shortest bond.", "A label such as O2 counts that element's sites, in the structure's order.", "Another structure of this formula, one from the Materials Project in space group P6_3cm, lies 55 meV per atom below the crystal.", "In our tests on oxides, the gap in r²SCAN with a U missed measured ones by 0.5 eV on average, and was about as often too wide as too narrow."], "caution": "Some of these results are doubtful; see the notes after them.", "values": {"magnetic_order": "antiferromagnetic", "kind_of_order_is_decided_in_this_method": true, "net_moment_μB_per_formula_unit": 0.0, "site_moments_μB": {"Mn": [3.33, -3.33], "O2": [0.06, -0.06], "O3": [0.04, -0.04]}, "list_of_orders": [{"order": "spins opposed in all of the Mn–Mn pairs at 3.00 Å, none at 3.14 Å, all at 3.18 Å and none at 4.32 Å", "energy_meV_per_magnetic_atom": -9.0}, {"order": "the ground state's order (spins opposed in all of the Mn–Mn pairs at 3.00 Å, all at 3.14 Å, all at 3.18 Å and all at 4.32 Å)", "energy_meV_per_magnetic_atom": -8.7}, {"order": "spins opposed in all of the Mn–Mn pairs at 3.00 Å, none at 3.14 Å, all at 3.18 Å and all at 4.32 Å", "energy_meV_per_magnetic_atom": -8.2}, {"order": "spins opposed in all of the Mn–Mn pairs at 3.00 Å, none at 3.14 Å, none at 3.18 Å and all at 4.32 Å", "energy_meV_per_magnetic_atom": -7.8}, {"order": "parallel spins", "energy_meV_per_magnetic_atom": 0}]}, "structure": {"cell": {"a": 5.153, "b": 5.301, "c": 5.519, "alpha": 62.06, "beta": 89.14, "gamma": 63.72}, "sites": [["Mn", "2i", 0.1483, 0.2001, 0.4549], ["In", "2i", 0.3575, 0.7776, 0.0812], ["O", "2i", 0.0439, 0.012, 0.2672], ["O", "2i", 0.2443, 0.292, 0.7319], ["O", "2i", 0.4147, 0.3089, 0.2419]], "relaxed_in": "r²SCAN+U (U = 1.7 eV on Mn)", "starting_structure": "a calculated one from the Alexandria database"}, "ground_state": {"method": "r²SCAN+U", "program": "dft", "energy_above_hull_meV_per_atom": 55}, "notes_on_the_results": {"notes": ["By their coarse meshes of k-points, the list's energies can be several meV off.", "Spins are opposed in all of the Mn–Mn pairs at 2.99 Å and in all at 3.14 Å. The spins form alternating (010) layers, 1.6 to 2.4 Å apart.", "This is the lowest state found from 16 collinear starts. The list's distances and energies, per Mn, are from rougher runs with fewer k-points, on the structure relaxed from parallel spins. With the two compared states relaxed and with the full k-points, this state lies 9.1 meV per Mn below parallel spins. The order that is lowest in the list has no final run to set against this one, so the pattern of the opposed spins is in doubt. The list leaves out further states, from −7.1 up.", "The electrons with a U may settle in several states, and this is the lowest that a search found in this cell."]}}